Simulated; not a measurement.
{"material": "amorphous Ge₁₈S₅₈Se₂₄", "nominal_atomic_percent": {"Ge": 18.0, "S": 58.0, "Se": 24.0}, "how_its_cells_were_made": "A learned potential (a NEP) cooled 6 melts of about 100 atoms (starting temperature 1200 K) at 0.7 K/ps, under 0.3 GPa, and another, PET-MAD, annealed them. VASP, in r²SCAN+rVV10 without spin, then relaxed each glass's atoms and volume at 0 K. The melts were cooled under a load, which was chosen to bring six trial glasses near their measured densities. So fast a quench leaves more disorder than a real glass has, and the composition may really crystallise or unmix.", "cell": "Number 6 of 6. One cell's values scatter about the glass's.", "atoms_in_the_cell": {"Ge": 18, "S": 58, "Se": 24}, "structure": {"method": "A learned potential's quench, last relaxed in r²SCAN+rVV10 by our DFT code.", "cubic_cell_side_angstrom": 14.264, "positions_angstrom": {"Ge": [[1.53, 14.14, 2.35], [0.91, 3.14, 3.53], [5.55, 11.16, 4.11], [8.01, 6.96, 5.68], [1.03, 2.41, 0.09], [9.23, 4.91, 3.92], [7.41, 12.89, 5.49], [3.4, 0.01, 13.7], [10.53, 7.07, 10.61], [8.8, 14.02, 8.35], [8.33, 5.67, 12.63], [9.45, 2.06, 1.98], [10.85, 7.38, 14.1], [2.66, 4.25, 6.38], [11.93, 7.59, 8.08], [5.15, 5.68, 6.96], [11.76, 2.67, 3.49], [4.8, 8.38, 2.4]], "S": [[0.05, 6.38, 9.87], [7.49, 13.78, 10.14], [12.82, 11.95, 9.57], [3.25, 2.24, 14.09], [4.27, 7.46, 13.61], [0.34, 12.76, 3.67], [3.08, 5.98, 7.75], [10.07, 1.3, 4.0], [10.37, 1.38, 8.48], [5.34, 6.22, 2.18], [3.35, 8.76, 4.09], [3.51, 0.87, 7.13], [0.11, 0.49, 0.73], [5.53, 13.81, 13.03], [3.74, 9.08, 0.52], [13.59, 1.79, 4.34], [8.33, 4.76, 5.97], [0.5, 4.05, 1.54], [12.26, 7.99, 2.84], [6.2, 11.17, 6.25], [11.79, 6.4, 12.34], [8.11, 3.8, 2.33], [1.55, 12.18, 7.4], [4.69, 4.05, 5.48], [4.09, 3.1, 10.34], [0.14, 9.84, 11.66], [11.32, 8.96, 9.75], [2.98, 14.09, 10.28], [11.54, 0.88, 10.1], [3.36, 10.79, 3.76], [3.44, 5.55, 2.02], [5.91, 7.58, 6.12], [8.6, 12.66, 11.52], [13.97, 3.12, 12.72], [8.05, 10.75, 11.39], [13.59, 11.74, 2.2], [9.18, 10.29, 0.67], [9.5, 11.97, 7.75], [8.69, 7.05, 3.55], [6.36, 13.16, 3.53], [9.76, 3.95, 12.31], [6.46, 5.03, 8.67], [3.26, 9.0, 10.41], [9.04, 8.55, 6.84], [4.43, 1.15, 10.85], [6.25, 4.87, 12.68], [8.74, 6.77, 0.24], [10.88, 5.75, 8.83], [11.42, 4.67, 4.36], [8.36, 7.2, 10.99], [9.93, 11.63, 2.01], [12.03, 6.46, 1.49], [6.6, 9.62, 2.88], [4.05, 10.09, 8.88], [13.23, 11.47, 11.56], [14.15, 7.18, 8.01], [6.15, 12.09, 14.02], [11.46, 2.76, 1.29]], "Se": [[8.34, 2.5, 11.44], [1.08, 5.09, 4.84], [13.59, 4.22, 9.63], [10.53, 13.37, 0.78], [2.52, 10.21, 7.29], [3.21, 12.85, 1.31], [9.72, 12.28, 5.57], [2.81, 5.93, 14.05], [6.7, 2.73, 13.09], [10.96, 9.7, 13.72], [0.14, 8.39, 3.02], [8.59, 0.43, 0.52], [2.34, 10.36, 11.87], [11.09, 8.4, 6.03], [13.35, 14.08, 9.37], [2.73, 1.64, 3.44], [0.57, 10.1, 1.44], [0.85, 2.9, 10.77], [6.03, 10.53, 12.52], [5.71, 3.0, 8.76], [1.64, 13.97, 12.08], [7.27, 0.61, 6.76], [2.58, 13.54, 5.95], [1.85, 2.3, 7.52]]}}, "density": {"method": "The volume that VASP's r²SCAN+rVV10 gave after the learned potential's quench.", "known_error": "It was about 4% under the measured density in 32 chalcogenide glasses and films.", "g_per_cm3": 2.9}, "thermal_conductivity": {"method": "Calculated by the harmonic theory of Allen and Feldman, in r²SCAN+rVV10 without spin, by our plane-wave PAW DFT code. That relaxed the cell's atoms again at its volume, to 0.003 eV/Å, and found its force constants by perturbation theory, at 300 eV and Γ. They were interpolated to 4×4×4 wavevectors, with the long-ranged forces of the Born charges. A mode's diffusivity sums its couplings to the others by the heat flux, and we gave that sum's delta function a Gaussian's standard deviation of 0.57 meV, which is four spacings of the lower half of the modes. The modes have Bose–Einstein statistics, and the structure is frozen at every temperature. Anharmonicity, the long free paths of sound waves, any electrons' heat and a film's interfaces are left out.", "known_error": "It usually reads low, and it failed its check on changes. For about 35 chalcogenide glasses and films at room temperature, it gave a median of about 0.75 of the measured value, and 0.6 to 1.15 for eight in ten. Most bulk selenides read about 0.7, as did Ge₂Sb₂Te₅, the best-measured film, while one laboratory's films and two Te-rich glasses mostly read high. It followed the changes among bulk Ge–Ga–Se glasses, but among like tellurides it did worse than assuming none. Other temperatures are unchecked, and many such glasses soften or crystallise below 600 K.", "at_300_k_w_per_m_k": 0.129, "along_x_y_and_z_at_300_k_w_per_m_k": [0.131, 0.12, 0.135], "by_temperature_w_per_m_k": {"100 K": 0.113, "150 K": 0.121, "200 K": 0.125, "250 K": 0.127, "300 K": 0.129, "400 K": 0.13, "500 K": 0.131, "600 K": 0.131}}, "dielectric_response": {"method": "Perturbation theory in r²SCAN+rVV10 by our DFT code, on one shifted k-point, with the ions' part from the harmonic modes at Γ. One soft mode can dominate that part in a cell.", "known_error": "These weren't checked against measurements, and defect levels in a quenched cell's gap can inflate them. In 99 chalcogenide cells the electronic constant was a median 6% above that of a method in VASP, and the static one 9%.", "electronic_dielectric_constant": 4.8, "static_dielectric_constant": 5.87, "mean_born_charges_e": {"Ge": 2.41, "S": -0.67, "Se": -0.18}}, "run_times": ["r²SCAN+rVV10 relaxation, perturbation theory with a field and Allen–Feldman sums in our DFT code (100 atoms): 868 s on 16 vCPUs (AMD EPYC)."]}